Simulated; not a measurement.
{"formula": "Ba2Bi2O2S3", "space_group": "C2/m", "property": "large polarons", "method": {"name": "r²SCAN+rVV10, by Fröhlich's model and Feynman's solution of it, from the band masses, the Born charges and the vibrations at Γ, with the response to a field in r²SCAN", "program": "dft", "known_error": "In our tests on six simple semiconductors and halides, the electrons' coupling lay within 20% of the value that follows from measurements in five (listed by Devreese, arXiv:cond-mat/0004497) and was half of it in CuCl (whose measured phonon we took from memory), and holes, edges of d or f bands and compounds of Pb, Bi or Po weren't tested."}, "notes": ["Spin–orbit coupling is left out. Where an edge is made of the levels of Bi, other than s levels, it can change that carrier's mass severalfold, and the other values change with the mass.", "Masses are in electron masses, at the polar phonons' energy from each band edge, and α is the Fröhlich coupling. The model leaves out short-range forces, which can trap a carrier whatever its α.", "Here k is in the reciprocal vectors of the cell that is given.", "The remaining notes are on the crystal's structure and ground state.", "Without spin–orbit coupling, the gap in r²SCAN+rVV10 of a compound of Pb, Bi or Po can be far wider than the real one, as it is in PbTe and Bi₂Te₃.", "With spin–orbit coupling a gap in r²SCAN+rVV10 is usually too narrow, so it needn't be nearer the real one than the gap without."], "values": {"electron_frohlich_coupling": 2.4, "electron_polaron_binding_meV": 76, "electron_polaron_mass_m_e": 1.0, "hole_frohlich_coupling": 2.35, "hole_polaron_binding_meV": 74, "hole_polaron_mass_m_e": 1.2, "mean_longitudinal_polar_phonon_meV": 31}, "structure": {"cell": {"a": 13.59, "b": 4.06, "c": 9.697, "beta": 124.8}, "sites": [["Ba", "4i", 0.0911, 0, 0.3905], ["Bi", "4i", 0.3139, 0, 0.8697], ["O", "4i", 0.3147, 0, 0.6573], ["S", "2a", 0, 0, 0], ["S", "4i", 0.3581, 0, 0.2723]], "relaxed_in": "r²SCAN+rVV10", "starting_structure": "a calculated one, made by putting other elements into a structure from the Materials Project or the Crystallography Open Database and relaxing it with the learned potential PET-OMat"}, "ground_state": {"method": "r²SCAN+rVV10", "program": "dft", "energy_above_hull_meV_per_atom": 0, "magnetic_order": "none"}, "notes_on_the_results": {"notes": ["ε∞ is 6.92 and ε₀ is 53.8, and 1/ε∞ − 1/ε₀, as a mean over directions, is 0.120. The longitudinal polar modes that screen most lie between 16 and 67 meV. One mean stands for them only roughly.", "Electrons, at the zone-boundary point k = (1, 0, −0.5): the conductivity mass is 0.45, and α uses ⟨√m⟩² = 0.82. Summed over the polar modes, α is 2.40, and with a mean phonon of 31 meV the length √(ħ/2mω) is 12.3 Å. The polaron is bound by 76.2 meV, and its mass is 1.0. With the band's anisotropy, the coupling adds to the polaron's mass, to first order, as α = 4.06 would in a round band. By direction and band, the masses run from about 0.16 to 7.3 or more, so one mass stands for them only roughly.", "Holes, at the zone-boundary point k = (1, 0, 0): the conductivity mass is 0.72, and α uses ⟨√m⟩² = 0.77. Summed over the polar modes, α is 2.35, and with a mean phonon of 31 meV the length √(ħ/2mω) is 12.7 Å. The polaron is bound by 74.0 meV, and its mass is 1.2. By direction and band, the masses run from about 0.41 to 1.5 or more, so one mass stands for them only roughly. Another valley at a point near k = (0, 0.26, 0.5), 0.06 eV further from the gap, is left out.", "Each band within 0.12 eV of an edge is calculated out to 0.4 Å⁻¹ from it, and interpolated smoothly between the calculated directions. The conductivity mass is from the carriers' mean squared speed in those bands, by Boltzmann's weights. Their kT is set to two fifths of the phonons' energy, so that a parabolic band's current would be carried at that energy.", "For the coupling and the range of masses, a band is taken as a parabola in each direction, which understates α and the polaron's mass where it flattens further out. Where it doesn't reach the phonons' energy, the parabola is fitted where it comes nearest to that, and is rough. In the coupling, a split-off band counts by its Boltzmann factor at 300 K, or is left out if it's over 0.04 eV away and flat in some direction. A polaron's mass is the conductivity mass times the factor that Feynman's whole solution gives for the ellipsoid that best fits its band."]}, "run_times": {"this_property": ["r²SCAN+rVV10 finite-difference Γ-point phonons with their ground state (9 atoms, 81 k-points): 57 s on 16 vCPUs (AMD EPYC).", "r²SCAN DFPT permittivity and Born charges with their ground state (9 atoms, 81 k-points, further k-points of its own for the field's response): 31 s on 16 vCPUs (AMD EPYC).", "r²SCAN+rVV10 single point with band energies, 2 runs (9 atoms, 48 k-points, bands at 105 k-points): 7 to 9 s each on 16 vCPUs (AMD EPYC).", "r²SCAN+rVV10 single point with band energies, 3 runs (9 atoms, 48 k-points, bands at 15 k-points): 8 to 11 s each on 4 vCPUs (AMD EPYC), summing to 28 s.", "Together these used 30 vCPU-minutes."]}}